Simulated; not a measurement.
{"material": "A free film of tetragonal (P4₂/nmc) Hf0.5Zr0.5O2 with (100) faces, 8 layers of cations thick, at its crystal's own lattice, with 5 × (H2O taken up) on each face of the cell", "series": ["A free film of tetragonal (P4₂/nmc) Hf0.5Zr0.5O2 with (100) faces, 8 layers of cations thick, at its crystal's own lattice, with both faces ended alike. What changes is the ending.", "A free film of a compound in the phase tetragonal (P4₂/nmc) with (100) faces, 8 layers of cations thick, at its crystal's own lattice, with 5 × (H2O taken up) on each face of the cell. What changes is the compound.", "A free film of Hf0.5Zr0.5O2 with faces that come from the fluorite cube's {110}, 8 layers of cations thick, at its crystal's own lattice, with 5 × (H2O taken up) on each face of the cell. What changes is the phase and its face.", "A free film of tetragonal (P4₂/nmc) Hf0.5Zr0.5O2 with (100) faces, 8 layers of cations thick, at its crystal's own lattice, with n × (H2O taken up) on each face of the cell. What changes is the number n."], "method": "Plane-wave PAW DFT in VASP 6.6.1, with static nuclei and a 600 eV cutoff, on a neutral periodic film of Hf8Zr8O42H20 with 14 Å of vacuum and a dipole correction. It was cut from the crystal's r²SCAN+rVV10 structure (indexed on a cell of 3.580, 3.580 and 5.181 Å at 90.0°, 90.0° and 90.0°), with a face of 5.181 × 7.160 Å at 90.0°. Hf and Zr fill alternate planes, which cross the film. Energies are on a 2×1 k-mesh that is shifted off Γ. Levels are on a 2×2 one with Γ, which can miss a band's edge, and so are HSE06's energies, as differences from r²SCAN+rVV10's. One-shot HSE06 is HSE06's energy and levels on r²SCAN+rVV10's orbitals, without self-consistency. There is no vibrational energy, substrate or electrode. The learned potential PET-MAD, with an electrostatic term of ours, relaxed 1970 arrangements of a face on 2 cuts of the crystal, with the inside held, and then 64 whole films. It also relaxed 39 starts made from the forms that like films take at another thickness or strain, in a smaller cell or in a like compound, or from its own with Hf and Zr exchanged. With steps from PET-MAD, r²SCAN+rVV10 relaxed 19 structures, and this is the lowest that keeps the phase. The others ended +0.00, +0.00, +0.05, +0.05, +0.07, +0.07, -0.08, +0.09, +0.09, +0.09, +0.09, +0.09, +0.09, -0.10, +0.11, +0.11, +0.12 and +0.14 eV from it. No larger cell was searched, and no other phase unless this film or a like one fell into it. Every atom was free, with no symmetry. The other functionals' values are single points on that structure and on its crystal's. By our own marks, a film keeps its phase if at most a twentieth of its middle layers' bonds break, as few are new, and as vectors they lie within 0.3 Å of the crystal's on average, and keep 40% of the differences between their lengths. A bond that moves by over 1.2 Å counts as broken.", "known_errors": ["r²SCAN+rVV10's adsorption energies of water, with no vibrations, against 10 heats measured on oxides' powders: 39% off on average (our mark is 25%), and 10 are too large in size; the changes between them are 59% off (mark 50%), and 26 of 33 go the right way. This missed our marks.", "r²SCAN+rVV10's adsorption energies of water and ammonia, with no vibrations, against 6 from thermal desorption off single faces of TiO2 and MgO: 24% off on average (our mark is 25%), and 5 are too large in size; the changes between them are 40% off (mark 50%), and 6 of 6 go the right way. This met our marks.", "r²SCAN+rVV10's surface energies with water, against 7 measured on powders: 62% off on average (our mark is 25%), and 0 are too large in size; the changes between them are 92% off (mark 50%), and 13 of 17 go the right way. This missed our marks.", "The crystals' ionisation energies in HSE06, one-shot or self-consistent, against 9 from photoemission on oxides and GaN: 7% off on average (our mark is 10%), and 3 are too large in size; the changes between them are 71% off (mark 50%), and 24 of 27 go the right way. This missed our marks.", "A search with twice the effort, from another seed, found a lower form, by over 0.02 J/m², in 3 of 34 films with an ending or moved ions that keep their phase. The largest gain was 0.09 J/m², or 8% of their mean surface energy.", "The records give the forms so found, but a film with no such start may have missed as much.", "With hydrogen on the faces, the levels depend on which of several nearly tied arrangements is lowest. In 33 of our first 94 watered films with several forms, those within 0.1 eV of each other differed by over 0.5 eV in the vacuum's step, and by up to 1.9 eV, or 30% of an ionisation energy.", "In PBEsol, Quantum ESPRESSO's energies for each area differ from VASP's by 1.1% on average, in 82 of our bare films.", "On average over the 306 of our bare Hf0.5Zr0.5O2 films that had both, one-shot HSE06 differs from self-consistent HSE06 by 0.2% in the energy for each area, +0.05 eV (+0.6%) in the ionisation energy and +0.13 eV (+2.4%) in the gap."], "doubts": ["Some of these results are doubtful; see the notes after them."], "thickness_at_the_crystal's_density_nm": 1.43, "r²SCAN+rVV10_phase": "Of the 96 bonds that its middle has as cut, it has broken 0, and it has made 0 new. As vectors they lie 0.11 Å from the crystal's, and have 98% of the differences between their lengths. The coordination there is 6.7. So it keeps its phase. It is only metastable, as another film that was found lies 0.10 eV a cell (6 meV per cation) lower in r²SCAN+rVV10, at the same lattice. Of the 96 bonds that that one's middle has as cut, it has broken 6, and it has made 0 new. As vectors they lie 0.44 Å from the crystal's, and have 9% of the differences between their lengths. The coordination there is 6.4. So it has left its phase, as it was cut. Of the compound's crystals that we calculated, each turned and strained to fit, the nearest to its middle is tetragonal (P4₂/nmc), with the atoms a root-mean-square 0.18 Å off, and the next is non-polar orthorhombic (Pbcn), at 0.42 Å. That is no close fit.", "energies": {"about": "The film's energy over that of its crystal and the gases, for the area of its two faces, so it's their mean. The cell takes up 10 H2O, as free molecules at 0 K.", "surface_energy_J_per_m2": {"r²SCAN+rVV10": -0.822, "r²SCAN": -0.782, "PBEsol": -0.914, "LDA": -1.493, "one-shot HSE06": -0.584}, "the_compound's_usual_phase": "monoclinic (P2₁/c)", "the_film's_energy_over_that_phase's_crystal_and_the_gases_meV_per_cation": {"r²SCAN+rVV10": -143.4, "r²SCAN": -112.6, "PBEsol": -157.7, "LDA": -347.4, "one-shot HSE06": -43.6}, "its_own_crystal's_part_of_that_meV_per_cation": {"r²SCAN+rVV10": 94.5, "r²SCAN": 113.7, "PBEsol": 106.7, "LDA": 84.5, "one-shot HSE06": 125.5}, "coverage": "13.48 × (H2O taken up) per nm²", "energy_of_the_change_from_the_bare_film_eV": {"for": "each (H2O taken up)", "r²SCAN+rVV10": -1.261, "r²SCAN": -1.124, "PBEsol": -1.141, "LDA": -1.539, "one-shot HSE06": -0.985, "methods_agree_on_the_sign": "yes"}}, "r²SCAN+rVV10_stress": {"about": "The film's stress beyond its crystal's, as the mean of its two faces. It's positive where a face would shrink, and x is along the cell's first axis.", "surface_stress_N_per_m": {"xx": -1.29, "yy": -1.88, "xy": -0.4}}, "levels_eV": {"the_top's_vacuum_over_the_bottom's": {"r²SCAN+rVV10": 0.02, "r²SCAN": 0.02, "PBEsol": 0.02, "LDA": 0.02}, "about_the_edges": "Against the vacuum beside each face. The film's own edges are its last filled and first empty levels, wherever in the film they lie. The crystal's edges are those of the bulk, placed by the mean potential at the middle layers' cations, so they leave out surface states and confinement.", "the_film's_own_edges": {"r²SCAN+rVV10": {"top": {"ionisation_energy": 5.97, "electron_affinity": 1.28}, "bottom": {"ionisation_energy": 5.95, "electron_affinity": 1.27}, "gap": 4.68}, "one-shot HSE06": {"top": {"ionisation_energy": 6.71, "electron_affinity": 0.77}, "bottom": {"ionisation_energy": 6.69, "electron_affinity": 0.75}, "gap": 5.94}}, "the_crystal's_edges": {"r²SCAN+rVV10": {"top": {"ionisation_energy": 6.02, "electron_affinity": 1.21}, "bottom": {"ionisation_energy": 6.0, "electron_affinity": 1.19}, "gap": 4.81}, "one-shot HSE06": {"top": {"ionisation_energy": 6.72, "electron_affinity": 0.71}, "bottom": {"ionisation_energy": 6.7, "electron_affinity": 0.69}, "gap": 6.01}}, "change_in_the_crystal's_ionisation_energy_from_the_bare_film_as_the_faces'_mean": {"r²SCAN+rVV10": -1.22, "one-shot HSE06": -1.22, "methods_agree_on_the_sign": "yes"}}, "r²SCAN+rVV10_structure": {"about": "Coordinations are Hoppe's effective ones, with their weighted bond lengths. An anion's charge is Bader's, with its hydrogens'. A face's anions are those down to 1.2 Å under its outer layer of cations.", "space_group_within_0.05_A": "P-1", "its_cut_leaves_two_like_faces": true, "the_crystal": {"coordination": 6.7, "bond_A": 2.15, "bader_charge_e": 2.68, "anions": ["8 O on 4 cations at 2.22 Å, -1.34 e"]}, "layers_of_cations_from_the_top": {"coordination": [6.2, 6.8, 6.7, 6.7, 6.7, 6.7, 6.8, 6.2], "bond_A": [2.109, 2.152, 2.147, 2.15, 2.15, 2.147, 2.152, 2.11], "bader_charge_e": [2.67, 2.69, 2.68, 2.68, 2.68, 2.68, 2.69, 2.67]}, "spacings_between_them_A": [1.677, 1.853, 1.752, 1.831, 1.753, 1.852, 1.679], "their_changes_from_the_crystal's_percent": [-6.3, 3.5, -2.1, 2.3, -2.1, 3.5, -6.2], "each_face's_anions_and_any_foreign_ones_inside": {"top": ["2 O on 3 cations at 2.09 Å, -1.30 e", "2 OH on 1 cation at 2.10 Å, -0.68 e", "1 OH on 2 cations at 2.15 Å, -0.70 e", "1 OH on 3 cations at 2.27 Å, -0.69 e", "2 OH2 on 0 cations, -0.01 e", "1 OH2 on 1 cation at 2.35 Å, -0.02 e"], "bottom": ["2 O on 3 cations at 2.09 Å, -1.30 e", "2 OH on 1 cation at 2.10 Å, -0.68 e", "1 OH on 2 cations at 2.15 Å, -0.69 e", "1 OH on 3 cations at 2.27 Å, -0.69 e", "2 OH2 on 0 cations, -0.01 e", "1 OH2 on 1 cation at 2.35 Å, -0.02 e"]}, "cell_A": [[5.181, 0.0, 0.0], [0.0, 7.16, 0.0], [0.0, 0.0, 35.3]], "fractional_positions": {"H": "0.1728 0.9743 0.8015; 0.0805 0.9070 0.7605; 0.4542 0.4836 0.7525; 0.2641 0.1688 0.7507; 0.8696 0.1608 0.7488; 0.3549 0.6760 0.7436; 0.8835 0.6909 0.7430; 0.5137 0.2393 0.7282; 0.6404 0.5404 0.7039; 0.6751 0.0005 0.7019; 0.8261 0.7500 0.2986; 0.8607 0.2103 0.2964; 0.9894 0.5115 0.2720; 0.6173 0.0601 0.2574; 0.1460 0.0745 0.2566; 0.6336 0.5900 0.2516; 0.2391 0.5815 0.2493; 0.0471 0.2668 0.2477; 0.4232 0.8434 0.2397; 0.3359 0.7757 0.1985", "O": "0.1056 0.0195 0.7779; 0.5170 0.6110 0.7496; 0.0322 0.7527 0.7319; 0.3214 0.2624 0.7318; 0.8034 0.2099 0.7252; 0.7438 0.5178 0.6809; 0.6834 0.9233 0.6792; 0.2418 0.5117 0.6743; 0.1935 0.0122 0.6724; 0.8059 0.2494 0.6317; 0.3106 0.7527 0.6249; 0.3104 0.2608 0.6249; 0.8092 0.7344 0.6244; 0.7067 0.0090 0.5771; 0.6987 0.4806 0.5766; 0.2072 0.0059 0.5766; 0.1982 0.5014 0.5746; 0.3047 0.7548 0.5258; 0.8003 0.7521 0.5256; 0.8038 0.2455 0.5254; 0.3007 0.2478 0.5251; 0.1995 0.5027 0.4753; 0.6964 0.5052 0.4750; 0.7001 0.9986 0.4747; 0.1957 0.9956 0.4746; 0.3027 0.2491 0.4257; 0.2932 0.7446 0.4238; 0.8024 0.2704 0.4238; 0.7937 0.7415 0.4233; 0.6912 0.0166 0.3760; 0.1907 0.4897 0.3755; 0.1899 0.9979 0.3754; 0.6952 0.5012 0.3686; 0.3072 0.7382 0.3279; 0.2591 0.2391 0.3260; 0.8173 0.8273 0.3212; 0.7572 0.2325 0.3194; 0.6996 0.5408 0.2752; 0.4688 0.9977 0.2685; 0.1816 0.4881 0.2682; 0.9840 0.1396 0.2506; 0.4000 0.7307 0.2223", "Zr": "0.0443 0.2730 0.6791; 0.4988 0.0082 0.6277; 0.0133 0.7542 0.5743; 0.4982 0.4989 0.5259; 0.0022 0.2516 0.4745; 0.4871 0.9962 0.4260; 0.0020 0.7422 0.3727; 0.4570 0.4777 0.3212", "Hf": "0.0293 0.7569 0.6724; 0.5205 0.5068 0.6288; 0.9970 0.2541 0.5772; 0.5062 0.0039 0.5263; 0.9941 0.7465 0.4740; 0.5037 0.4963 0.4231; 0.9802 0.2438 0.3715; 0.4714 0.9937 0.3279"}}, "notes_on_the_results": {"doubts": ["The bare film that its change counts from is only metastable, 0.30 J/m² over one that has left the phase, in r²SCAN+rVV10.", "No barrier towards the lower film was calculated, so this one may only rest on a shoulder on the way there.", "Some of its molecules are on no cation, and can turn at little cost, so its levels and the vacuum's step are those of just one of many nearly tied arrangements."]}, "run_times": ["a crystal's r²SCAN+rVV10 relaxation in VASP, with steps from PET-MAD, 6 runs (12 to 24 atoms): 246 to 776 s each on 16 vCPUs (AMD EPYC, Intel Xeon).", "a search of the faces with the learned potential PET-MAD, 6 runs (48 to 78 atoms): 225 to 1,391 s each on 16 vCPUs (AMD EPYC, Intel Xeon).", "a film's r²SCAN+rVV10 relaxation in VASP, with steps from PET-MAD, 26 runs (48 to 78 atoms): 379 to 2,211 s each on 16 vCPUs (AMD EPYC, Intel Xeon).", "relaxations with the learned potential PET-MAD, 9 runs (48 to 78 atoms): 71 to 159 s each on 8 vCPUs (AMD EPYC, Intel Xeon).", "a film's single points in VASP, in r²SCAN+rVV10, r²SCAN, PBEsol and the LDA, with Bader's charges by critic2, 2 runs (48 to 78 atoms): 648 to 1,746 s each on 16 vCPUs (AMD EPYC).", "a film's one-shot HSE06 single point in VASP, after one in r²SCAN+rVV10, 2 runs (48 to 78 atoms): 612 to 1,887 s each on 16 vCPUs (AMD EPYC).", "a crystal's single points in VASP, in r²SCAN+rVV10, r²SCAN, PBEsol and the LDA, with Bader's charges by critic2 (12 atoms): 167 s on 8 vCPUs (AMD EPYC).", "a crystal's one-shot HSE06 single point in VASP, after one in r²SCAN+rVV10, 3 runs (12 atoms): 121 to 210 s each on 8 vCPUs (AMD EPYC, Intel Xeon).", "a crystal's single points in VASP, in r²SCAN+rVV10, r²SCAN, PBEsol and the LDA, with Bader's charges by critic2, 2 runs (12 atoms): 173 to 322 s each on 16 vCPUs (AMD EPYC).", "a film's HSE06 single point in VASP, after one in r²SCAN+rVV10 (48 atoms): 4,348 s on 32 vCPUs (AMD EPYC).", "a crystal's HSE06 single point in VASP, after one in r²SCAN+rVV10 (12 atoms): 1,375 s on 32 vCPUs (AMD EPYC).", "a molecule's r²SCAN+rVV10 relaxation in VASP, and its single points in the other functionals (3 atoms): 457 s on 16 vCPUs (AMD EPYC)."]}